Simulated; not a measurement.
{"formula": "Zr2PdC", "space_group": "Cmcm", "property": "Bader charges", "method": {"name": "r²SCAN, with Bader's analysis of the density", "program": "our DFT code", "known_error": "In our tests on over 100 crystals, our DFT code's and VASP's mean charges of an element differed by 0.01 e in the median, and by about 0.3 e at most, in perchlorates, where our DFT code's match a calculation with all the electrons."}, "notes": ["Sites are numbered by element in the order of the structure's list, and are given only where an element's atoms differ by 0.05 e or more.", "A Bader charge is not an oxidation state: in a salt it's usually smaller, and in an alloy it also counts how the atoms share the space.", "Our own script averages the atoms' charges, and gives any maximum of the density on a bond between two like atoms of a non-metal or metalloid to those atoms.", "Electrons between the atoms, as in an electride, count as an atom's unless the density has a maximum there."], "structure": {"cell": {"a": 3.271, "b": 16.613, "c": 4.725}, "sites": [["Zr", "4c", 0, 0.0971, 0.25], ["Zr", "4c", 0, 0.2914, 0.25], ["Pd", "4c", 0, 0.4572, 0.25], ["C", "4c", 0, 0.695, 0.25]], "relaxed_in": "r²SCAN", "starting_structure": "a calculated one from the Alexandria database"}, "values": {"mean_charges_e": {"Zr": 1.69, "Pd": -1.22, "C": -2.17}, "charges_of_unlike_sites_e": {"Zr1": 1.72, "Zr2": 1.66}, "mean_basin_volumes_Å3": {"Zr": 13.7, "Pd": 22.1, "C": 14.6}}, "ground_state": {"method": "r²SCAN", "program": "our DFT code", "energy_above_hull_meV_per_atom": 54, "magnetic_order": "none"}, "run_times": {"this_property": ["Our DFT code, r²SCAN single point with Bader charges (8 atoms, 630 k-points): 23 s on 4 vCPUs (AMD EPYC)."]}}